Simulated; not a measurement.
{"formula": "Ca2NiPt3As4", "space_group": "P-4m2", "property": "orbital make-up of the electronic states", "method": {"name": "r²SCAN, with Löwdin's projections of the states", "program": "our DFT code", "known_error": "In our tests on 61 crystals, our DFT code and VASP agreed within 0.05 eV on a centre and 1 point on a share nine times in ten, but another choice of orbitals often changes a share by 10 to 60% of itself, and typically moves a centre by 0.1 eV, or by 0.3 for an early metal's d and 0.7 for a metal's p."}, "notes": ["Our DFT code projects the states on free atoms' orbitals, made orthogonal by Löwdin's method, and our own script averages over energy, so counts and shares are approximate.", "A shell's centre is the mean energy of the middle 80% of its filled states, over all its element's atoms, and its marks are the means around their 10% and 90% points. Its count includes its share of the bonds, so a formally empty shell has one too.", "Energies are from the Fermi level, and states are counted down to −12 eV, or −17 for As 4s and As 4p. A shell may have gaps between its marks, so its centre is a mean and needn't be a level. Weight in a distant band can pull a mark far out, and the centre too.", "Densities of states are of both spins, and are converged to about 5%, except beside narrow peaks and in dips. Those at the Fermi level are averaged over about 0.1 eV, so beside a steep edge they take in its tail.", "The rest of the states lies in shells that aren't named, such as most elements' outer s, or in no orbital, as between the atoms. Most metals' empty p shells aren't projected on, so their neighbours' counts and shares take in part of that weight.", "The empty d shell of Ca is projected on for the shares, and not for the counts.", "The d shell of Ca is wide enough to take in part of the neighbours' states, so its weight at the Fermi level can be too high.", "These states are calculated without spin–orbit coupling, which would split Pt 5d."], "values": {"filled_shells": {"Ni 3d": {"electrons_per_atom": 8.9, "centre_eV": -1.56, "lower_mark_eV": -3.0, "upper_mark_eV": -0.4}, "Pt 5d": {"electrons_per_atom": 8.9, "centre_eV": -3.92, "lower_mark_eV": -5.9, "upper_mark_eV": -1.6}, "As 4s": {"electrons_per_atom": 1.7, "centre_eV": -11.7, "lower_mark_eV": -13.4, "upper_mark_eV": -4.2}, "As 4p": {"electrons_per_atom": 3.8, "centre_eV": -4.34, "lower_mark_eV": -6.8, "upper_mark_eV": -0.8}}, "states_at_the_fermi_level_per_eV_per_atom": 0.51, "mean_states_per_eV_per_atom_in_ranges_from_the_fermi_level": {"−1.5 to 0 eV": 0.7, "−0.3 to 0 eV": 0.63, "0 to 0.3 eV": 0.39, "0 to 1.5 eV": 0.33}, "shares_at_the_fermi_level_percent": {"As 4p": 33, "Ni 3d": 22, "Pt 5d": 21, "Ca 3d": 11, "As 4s": 5, "the rest": 9}, "states_at_the_fermi_level_per_eV_per_atom_of_its_element": {"Ca 3d": 0.28, "Ni 3d": 1.12, "Pt 5d": 0.36, "As 4s": 0.058, "As 4p": 0.43}}, "structure": {"cell": {"a": 4.307, "c": 10.043}, "sites": [["Ca", "2g", 0, 0.5, 0.2436], ["Ni", "1a", 0, 0, 0], ["Pt", "1b", 0.5, 0.5, 0], ["Pt", "2g", 0, 0.5, 0.6297], ["As", "1c", 0.5, 0.5, 0.5], ["As", "1d", 0, 0, 0.5], ["As", "2g", 0, 0.5, 0.8732]], "relaxed_in": "r²SCAN", "starting_structure": "a calculated one from the Alexandria database"}, "ground_state": {"method": "r²SCAN", "program": "our DFT code", "energy_above_hull_meV_per_atom": 127, "magnetic_order": "none"}, "notes_on_the_results": {"notes": ["Within 1.5 eV of the Fermi level the density of states, per eV and atom and averaged over about 0.1 eV, is highest (1.39) at the lower end of that range. Within 1.5 eV of the Fermi level it is lowest (0.25) at the upper end of that range."]}, "run_times": {"this_property": ["Our DFT code, r²SCAN single point with density of states, 2 runs (10 atoms, 256 k-points, 1,575-point k-mesh for the density of states): 24 to 45 s each on 16 vCPUs.", "Of these, the runs added for the analysis of the shells (methods run: r²SCAN) used 12 vCPU-minutes.", "Of these, the runs added for the analysis of the Fermi level (methods run: r²SCAN) used 6.4 vCPU-minutes.", "A calculation may also rest on runs that weren't added for it."]}}